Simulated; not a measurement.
{"formula": "Sc6Pt5Sn", "space_group": "P2/m", "property": "electric field gradients and quadrupole couplings", "method": {"name": "r²SCAN", "program": "dft", "known_error": "These runs use's own PAW data, which differ from the ground state's."}, "notes": ["The gradients are for atoms at rest. Vzz is the tensor's principal value of largest size. A coupling is the size of eQVzz/h, for the isotope's tabulated quadrupole moment Q (Stone, IAEA, INDC(NDS)-0833, 2021). A site's number counts its element's sites in the structure's order.", "Spin–orbit coupling is left out, which can move the gradients at and beside Pt and Sn. In our tests it moved some heavy elements' by next to nothing, and Bi's in Bi₂Se₃ by over half."], "caution": "Some of these results are doubtful; see the notes after them.", "structure": {"cell": {"a": 4.701, "b": 6.584, "c": 7.507, "beta": 107.52}, "sites": [["Sc", "2i", 0, 0.2309, 0], ["Sc", "4o", 0.3231, 0.2488, 0.6534], ["Pt", "1d", 0.5, 0, 0], ["Pt", "2m", 0.1776, 0, 0.3426], ["Pt", "2n", 0.1543, 0.5, 0.2924], ["Sn", "1e", 0.5, 0.5, 0]], "relaxed_in": "r²SCAN", "starting_structure": "a calculated one from the Alexandria database"}, "values": {"sites": {"Sc1": {"Vzz_1e21_V_per_m2": -1.4, "asymmetry": 0.78, "isotope": "45Sc", "quadrupole_coupling_size_MHz": 7.44, "highest_NQR_line_MHz": 1.49}, "Sc2": {"Vzz_1e21_V_per_m2": 1.52, "asymmetry": 0.07, "isotope": "45Sc", "quadrupole_coupling_size_MHz": 8.1, "highest_NQR_line_MHz": 1.74}, "Pt1": {"Vzz_1e21_V_per_m2": 8.58, "asymmetry": 0.27, "Vzz_axis": "along a"}, "Pt2": {"Vzz_1e21_V_per_m2": -3.31, "asymmetry": 0.02, "Vzz_axis": "at 81° to its shortest bond (to Sc)"}, "Pt3": {"Vzz_1e21_V_per_m2": -6.09, "asymmetry": 0.46, "Vzz_axis": "at 85° to its shortest bond (to Sc)"}, "Sn": {"Vzz_1e21_V_per_m2": -3.93, "asymmetry": 0.79}}}, "ground_state": {"method": "r²SCAN", "program": "dft", "energy_above_hull_meV_per_atom": 57, "magnetic_order": "none"}, "notes_on_the_results": {"notes": ["At Pt1, a coarser mesh of k-points changes the gradient by 11%.", "At Pt2, a coarser mesh of k-points changes the gradient by 14%.", "At Pt3, a coarser mesh of k-points changes the gradient by 8%.", "By Löwdin's projections in the DFT code, Pt1's d orbitals hold 9.04 electrons, and dxy + dx²−y² − (dxz + dyz)/2 − dz² is +0.04, with z along the axis of Vzz; Pt2's d orbitals hold 9.03 electrons, and dxy + dx²−y² − (dxz + dyz)/2 − dz² is −0.02, with z along the axis of Vzz; Pt3's d orbitals hold 9.05 electrons, and dxy + dx²−y² − (dxz + dyz)/2 − dz² is 0.00, with z along the axis of Vzz. These counts move charge from anions to cations, so they compare only between sites with like neighbours, and to about 0.03 electron. A positive imbalance makes Vzz more positive, but uneven p orbitals, which aren't counted, often outweigh it.", "The gradient at Pt1, Pt2 and Pt3 is what is left of large parts that cancel.", "At Sc1, Sc2 and Sn, a coarser mesh of k-points may change the gradient by up to a quarter, or by 0.04 × 10²¹ V/m² where it is small.", "We haven't compared a gradient at Pt1, Pt2 and Pt3 with measurement, so the known error doesn't cover it."]}, "run_times": {"this_property": ["r²SCAN single point with electric field gradients (12 atoms, 840 k-points): 2.3 min on 4 vCPUs (Intel Xeon).", "r²SCAN single point with electric field gradients on a coarser k-mesh as a check (12 atoms, 400 k-points): 62 s on 4 vCPUs (Intel Xeon).", "r²SCAN single point (12 atoms, 400 k-points): 25 s on 16 vCPUs (AMD EPYC).", "Together these used 20 vCPU-minutes."]}}